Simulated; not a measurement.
{"material": "amorphous SiO₂/largely crystalline HfO₂ with an oxide layer of 75% Al and 25% Y", "family": "dipole layers between amorphous silica and largely crystalline hafnia", "design": {"dopant": "Al", "codopant": "Y", "share": 25}, "added_cations_1e14_per_cm2": {"Al": 5.44, "Y": 1.81}, "method": "Learned potentials made this structure. NEP89 quenched the two films, and PET-MAD relaxed them, and then, with every mass set to 25 u, melted the middle of the stack at 5000 K, held it at 3200 K for 4.5 ps, cooled it to 1400 K in 9 ps and then to 100 K, and relaxed it. r²SCAN at 500 eV (PAW, Γ point, dipole correction) then relaxed it for up to 12 steps, towards 0.12 eV/Å. Atoms tagged 0 stayed where the potentials put them, and those tagged 2 moved as one body. The undoped stacks' and crystalline oxides' values were calculated beforehand in the DFT code, with the same PAW files. A threshold shift is the vacuum step of a blank, which is the same stack with a layer of HfO₂, less this stack's.", "check_against_measurements": "This method missed its check: for six elements, differences between mean shifts were 0.32 V off, where 0.25 was allowed and predicting no change gives 0.44. That supports a large change's direction, and not its size. The other quantities are unchecked. Measured with Al alone, in other stacks: +40 mV for each 10¹⁴/cm² (Suarez-Segovia et al., IEEE Electron Device Letters), and +0.12 V for 0.56 nm of its oxide (Zheng et al., IEEE Transactions on Electron Devices, 2022). Measured with Y alone, in other stacks: −0.14 V for 0.1 nm of its oxide, and −0.22 V for 0.7 nm (Zheng et al., IEEE Transactions on Electron Devices, 2022).", "limits": "There is no silicon channel, gate metal or fixed charge, and the layer was put at the interface by hand. The potentials have no explicit long-range electrostatics. PET-MAD's energies favour large dipoles more than r²SCAN's do, so it probably exaggerates differences between layers. The slab's free faces can set its gap. The melt's height is fixed by an assumed volume for each oxide, which the added thickness mostly repeats.", "note": "This is one small glass. Its step scatters from glass to glass by 0.6 to 1.2 V, depending on the layer, so only the mean of many is a prediction. A state's shares are as the DFT code divides it among the atoms, and another division would give other shares.", "zero_of_the_shifts": "The blank only adds HfO₂ to HfO₂, which should shift nothing, yet its vacuum step lies 0.26 ± 0.05 V from that of the stack with no layer, for an unknown cause. So the zero of these shifts is unsure by about that much, and those from the blank were mostly more negative than the measured ones. This layer's mean shift is negative from the blank and positive from the stack with no layer, so the calculation doesn't show which way it moves a threshold.", "threshold_shift_of_all_cells_V": {"mean": -0.074, "standard_error": 0.081, "cells": 128, "mean_from_the_stack_with_no_layer": 0.19}, "r2SCAN": {"vacuum_step_hafnia_less_silica_eV": -2.995, "slab_gap_eV": 2.959, "highest_filled_state_shares": {"Si": 0.05, "O": 0.94, "Hf": 0.0, "Al": 0.0, "Y": 0.0}, "lowest_empty_state_shares": {"Si": 0.0, "O": 0.4, "Hf": 0.6, "Al": 0.0, "Y": 0.0}, "threshold_shift_V": 2.144, "largest_force_left_eV_per_angstrom": 0.097, "dopants": {"Al": {"effective_coordination_number": 3.86, "oxygen_bond_angstrom": 1.754, "share_of_its_oxygens_on_Si": 0.63, "share_of_its_oxygens_on_Hf": 0.16}, "Y": {"effective_coordination_number": 4.7, "oxygen_bond_angstrom": 2.273, "share_of_its_oxygens_on_Si": 0.25, "share_of_its_oxygens_on_Hf": 0.75}}, "Si_O_Si_bridges": 40, "oxygens_on_one_Si": 16, "O_O_bonds": 0}, "structure_from_the_learned_potentials": {"cell_angstrom": [10.5, 10.5, 29.0], "elements": "Si O Si O O O O O O Si O O O O Si Si O Si O Si O O O O Si O Si Si O O Si O O Si Si Si O O O Si O Si O O O Si Si Si Si O O O O O O O O O O O Si Si O O Si O O Si O O O O O O O Hf Hf O O Hf O O O Hf O O Hf O Hf O O Hf O Hf O O Hf Hf O O Hf O O Hf O O O O Hf Hf Hf O O O O O Hf O Hf O O O O O O O O Hf Hf O O O Hf Hf Hf O O O O O O Hf Hf O Al Al O Al Y Y O O O O O O Al O O Al O O Al O", "tags": "00010100001101010001111001111001111101100101001000011001000111011110001111212111112121212121211111221211212122221112212222211211122122121222122211111111111111111111", "positions_angstrom": [[9.522, 5.212, 6.558], [1.116, 10.161, 7.769], [8.882, 2.516, 6.552], [4.992, 1.082, 16.275], [2.77, 6.05, 5.726], [4.54, 6.19, 13.909], [8.828, 3.955, 5.775], [6.67, 3.954, 9.124], [2.35, 8.626, 5.844], [1.227, 9.735, 6.179], [1.364, 5.799, 12.594], [6.008, 7.925, 12.519], [7.623, 1.512, 6.284], [4.034, 8.263, 10.238], [9.323, 7.994, 6.498], [3.585, 4.561, 9.273], [2.025, 3.406, 5.464], [4.542, 7.228, 9.009], [2.175, 1.933, 7.514], [3.074, 9.744, 10.724], [8.88, 2.576, 10.896], [0.594, 1.645, 9.612], [0.528, 1.742, 12.216], [5.944, 7.46, 8.19], [6.15, 8.318, 6.81], [1.628, 9.578, 11.385], [8.414, 6.004, 15.096], [9.451, 6.829, 9.457], [2.928, 0.275, 9.48], [8.635, 5.38, 7.926], [1.447, 2.0, 6.057], [8.495, 0.071, 10.928], [6.41, 1.969, 10.97], [10.178, 2.335, 16.584], [5.876, 7.066, 13.85], [0.023, 2.48, 10.9], [1.71, 0.561, 5.336], [4.293, 3.155, 9.698], [4.215, 10.175, 11.758], [3.375, 7.465, 6.294], [9.518, 6.581, 5.716], [7.865, 1.456, 11.527], [7.717, 8.217, 6.39], [4.716, 5.715, 9.448], [3.365, 7.484, 7.92], [2.111, 4.739, 6.44], [1.125, 5.432, 11.065], [8.258, 4.146, 8.901], [6.875, 0.624, 7.451], [3.033, 4.495, 7.735], [9.944, 7.774, 8.004], [7.86, 1.282, 13.137], [0.396, 4.011, 10.861], [5.924, 9.937, 6.903], [8.842, 2.826, 8.149], [8.572, 8.108, 9.992], [4.935, 7.755, 5.839], [0.576, 4.932, 6.938], [10.242, 9.147, 5.81], [0.395, 6.62, 10.195], [7.936, 9.592, 9.749], [5.826, 2.632, 9.596], [5.98, 1.523, 8.443], [6.376, 9.466, 10.041], [7.273, 8.612, 15.97], [8.727, 5.346, 10.074], [9.9, 5.771, 14.615], [1.67, 0.915, 8.666], [10.326, 1.927, 6.18], [8.086, 10.448, 8.296], [2.512, 5.087, 10.31], [5.986, 8.157, 15.124], [10.049, 9.085, 18.172], [10.087, 1.203, 17.875], [1.404, 4.656, 23.659], [1.253, 10.348, 18.269], [8.409, 6.101, 22.129], [2.132, 5.214, 15.444], [6.799, 9.04, 17.541], [10.27, 7.442, 19.445], [8.323, 7.372, 16.051], [1.28, 1.142, 19.962], [6.652, 2.265, 21.653], [10.132, 2.588, 19.587], [1.397, 2.212, 23.597], [6.613, 6.26, 18.115], [3.153, 3.508, 23.236], [1.393, 6.384, 20.09], [6.654, 3.515, 23.24], [9.839, 3.596, 17.574], [4.907, 9.906, 23.656], [3.135, 2.442, 19.459], [10.151, 7.508, 21.638], [3.135, 7.407, 19.554], [8.515, 1.144, 19.98], [3.042, 6.081, 18.037], [8.402, 10.264, 18.399], [5.079, 0.087, 18.022], [6.657, 10.235, 21.843], [8.41, 9.913, 23.654], [6.66, 2.508, 19.574], [3.157, 4.979, 21.844], [8.033, 9.981, 15.566], [6.54, 7.706, 19.466], [10.153, 10.234, 21.832], [4.858, 3.591, 19.772], [3.152, 2.258, 21.648], [4.204, 3.234, 14.634], [4.907, 0.85, 22.134], [10.157, 8.762, 23.222], [1.405, 0.846, 22.121], [10.146, 2.262, 21.642], [3.129, 0.809, 18.169], [1.364, 3.613, 19.294], [8.472, 6.442, 19.851], [8.405, 2.22, 23.605], [4.907, 6.097, 22.132], [6.85, 1.099, 18.097], [3.158, 8.76, 23.226], [6.667, 7.513, 21.647], [3.16, 7.506, 21.643], [3.159, 10.231, 21.835], [4.901, 4.658, 23.664], [1.714, 8.77, 19.335], [4.714, 8.75, 19.017], [1.406, 7.465, 23.591], [4.999, 1.073, 19.882], [1.557, 4.672, 17.39], [8.346, 5.089, 18.103], [8.416, 7.469, 23.604], [6.656, 4.986, 21.85], [10.328, 6.008, 17.996], [8.405, 0.854, 22.127], [1.406, 6.092, 22.125], [4.883, 5.0, 18.224], [4.9, 2.215, 23.61], [8.421, 3.725, 19.697], [4.912, 7.466, 23.602], [8.406, 4.663, 23.661], [10.156, 4.98, 21.84], [4.91, 6.344, 20.007], [6.662, 8.763, 23.232], [10.152, 3.509, 23.232], [1.408, 9.906, 23.646], [8.851, 0.508, 14.364], [1.226, 9.474, 14.83], [9.173, 1.898, 15.458], [5.411, 8.989, 11.36], [6.152, 3.125, 15.754], [3.011, 1.549, 15.416], [2.253, 0.168, 13.932], [8.032, 9.013, 19.818], [1.551, 10.26, 16.357], [1.394, 7.82, 14.751], [7.232, 6.132, 13.988], [5.061, 4.973, 16.246], [3.863, 4.964, 14.929], [7.973, 4.764, 16.072], [3.323, 3.558, 17.728], [1.049, 6.23, 14.246], [10.3, 10.128, 13.861], [1.215, 2.714, 16.282], [1.054, 0.172, 12.624], [6.589, 3.688, 17.914]]}, "structure_after_r2SCAN": {"cell_angstrom": [10.5, 10.5, 29.0], "elements": "Si O Si O O O O O O Si O O O O Si Si O Si O Si O O O O Si O Si Si O O Si O O Si Si Si O O O Si O Si O O O Si Si Si Si O O O O O O O O O O O Si Si O O Si O O Si O O O O O O O Hf Hf O O Hf O O O Hf O O Hf O Hf O O Hf O Hf O O Hf Hf O O Hf O O Hf O O O O Hf Hf Hf O O O O O Hf O Hf O O O O O O O O Hf Hf O O O Hf Hf Hf O O O O O O Hf Hf O Al Al O Al Y Y O O O O O O Al O O Al O O Al O", "tags": "00010100001101010001111001111001111101100101001000011001000111011110001111212111112121212121211111221211212122221112212222211211122122121222122211111111111111111111", "positions_angstrom": [[9.522, 5.212, 6.558], [1.116, 10.161, 7.769], [8.882, 2.516, 6.552], [4.941, 0.834, 16.08], [2.77, 6.05, 5.726], [4.53, 5.968, 13.702], [8.828, 3.955, 5.775], [6.67, 3.954, 9.124], [2.35, 8.626, 5.844], [1.227, 9.735, 6.179], [1.422, 5.844, 12.526], [5.974, 7.797, 12.377], [7.623, 1.512, 6.284], [4.033, 8.277, 10.205], [9.323, 7.994, 6.498], [3.591, 4.55, 9.259], [2.025, 3.406, 5.464], [4.542, 7.228, 9.009], [2.175, 1.933, 7.514], [3.08, 9.721, 10.67], [8.898, 2.515, 10.978], [0.604, 1.645, 9.626], [0.559, 1.626, 12.23], [5.944, 7.46, 8.19], [6.15, 8.318, 6.81], [1.61, 9.469, 11.247], [8.383, 5.755, 14.881], [9.429, 6.79, 9.413], [2.948, 0.3, 9.471], [8.635, 5.38, 7.926], [1.447, 2.0, 6.057], [8.528, 0.021, 10.913], [6.416, 1.952, 10.956], [10.161, 2.106, 16.406], [5.856, 6.862, 13.653], [0.036, 2.428, 10.948], [1.71, 0.561, 5.336], [4.3, 3.154, 9.701], [4.193, 10.148, 11.749], [3.375, 7.465, 6.294], [9.518, 6.581, 5.716], [7.848, 1.389, 11.505], [7.717, 8.217, 6.39], [4.697, 5.722, 9.476], [3.365, 7.484, 7.92], [2.111, 4.739, 6.44], [1.115, 5.405, 11.027], [8.258, 4.146, 8.901], [6.875, 0.624, 7.451], [3.033, 4.495, 7.735], [9.944, 7.774, 8.004], [7.742, 1.125, 13.11], [0.397, 3.963, 10.983], [5.924, 9.937, 6.903], [8.842, 2.826, 8.149], [8.524, 8.057, 9.956], [4.935, 7.755, 5.839], [0.576, 4.932, 6.938], [10.242, 9.147, 5.81], [0.373, 6.568, 10.149], [7.937, 9.564, 9.725], [5.829, 2.632, 9.587], [5.98, 1.523, 8.443], [6.377, 9.505, 10.048], [7.248, 8.344, 15.809], [8.735, 5.292, 10.077], [9.879, 5.509, 14.442], [1.67, 0.915, 8.666], [10.326, 1.927, 6.18], [8.086, 10.448, 8.296], [2.479, 5.031, 10.268], [5.956, 7.911, 14.965], [10.005, 8.869, 18.008], [10.058, 0.994, 17.701], [1.363, 4.442, 23.451], [1.208, 10.126, 18.102], [8.368, 5.887, 21.921], [2.132, 4.99, 15.267], [6.765, 8.76, 17.363], [10.251, 7.202, 19.219], [8.291, 7.098, 15.883], [1.236, 0.916, 19.777], [6.611, 2.051, 21.445], [10.085, 2.379, 19.387], [1.356, 1.998, 23.388], [6.568, 6.008, 17.904], [3.112, 3.294, 23.027], [1.36, 6.142, 19.89], [6.613, 3.301, 23.032], [9.812, 3.378, 17.377], [4.866, 9.692, 23.448], [3.1, 2.213, 19.253], [10.11, 7.294, 21.43], [3.109, 7.162, 19.338], [8.477, 0.928, 19.776], [3.015, 5.828, 17.841], [8.351, 10.034, 18.191], [5.021, -0.155, 17.825], [6.616, 10.021, 21.634], [8.369, 9.699, 23.445], [6.625, 2.272, 19.356], [3.116, 4.765, 21.636], [8.023, 9.721, 15.451], [6.505, 7.465, 19.25], [10.112, 10.02, 21.624], [4.827, 3.359, 19.562], [3.111, 2.044, 21.44], [4.176, 2.997, 14.406], [4.866, 0.635, 21.925], [10.116, 8.548, 23.014], [1.364, 0.632, 21.913], [10.105, 2.048, 21.434], [3.089, 0.569, 18.002], [1.332, 3.378, 19.1], [8.43, 6.231, 19.629], [8.364, 2.006, 23.397], [4.866, 5.883, 21.924], [6.79, 0.842, 17.905], [3.117, 8.546, 23.018], [6.626, 7.299, 21.439], [3.119, 7.292, 21.435], [3.118, 10.017, 21.627], [4.86, 4.444, 23.456], [1.681, 8.507, 19.097], [4.66, 8.505, 18.794], [1.365, 7.251, 23.383], [4.96, 0.842, 19.69], [1.531, 4.437, 17.18], [8.3, 4.858, 17.871], [8.376, 7.255, 23.396], [6.615, 4.772, 21.642], [10.295, 5.78, 17.786], [8.364, 0.639, 21.919], [1.365, 5.878, 21.917], [4.851, 4.747, 17.99], [4.859, 2.001, 23.401], [8.372, 3.512, 19.486], [4.871, 7.252, 23.394], [8.365, 4.449, 23.452], [10.115, 4.766, 21.631], [4.878, 6.111, 19.805], [6.621, 8.549, 23.024], [10.111, 3.295, 23.023], [1.367, 9.692, 23.438], [8.792, 0.282, 14.239], [1.141, 9.264, 14.715], [9.121, 1.661, 15.32], [5.392, 8.974, 11.322], [6.119, 2.85, 15.495], [2.975, 1.324, 15.193], [2.208, -0.123, 13.792], [7.95, 8.814, 19.623], [1.455, 10.138, 16.193], [1.27, 7.61, 14.85], [7.223, 5.94, 13.765], [5.026, 4.711, 16.024], [3.843, 4.728, 14.693], [7.925, 4.515, 15.848], [3.287, 3.306, 17.52], [1.017, 6.065, 14.178], [10.235, 9.911, 13.713], [1.186, 2.502, 16.076], [0.994, -0.003, 12.504], [6.556, 3.429, 17.686]]}, "run_times": ["melt and quench of 2 cells with the learned potential PET-MAD, 64 runs (164 atoms): 2,008 to 5,995 s each on 4 vCPUs (AMD EPYC, Intel Xeon).", "r²SCAN relaxation, 128 runs (164 atoms): 88 to 833 s each on 16 vCPUs (AMD EPYC, Intel Xeon).", "HSE06 single point, 4 runs (164 atoms): 411 to 614 s each on 16 vCPUs (AMD EPYC)."]}